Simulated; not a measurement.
{"formula": "CeHo2TmN4", "space_group": "P2/m", "property": "band gap", "method": {"name": "HSE06, without phonons or spin–orbit coupling", "program": "our DFT code", "known_error": "In our tests HSE06 left no gap in two magnets that are measured to have one of about 1 eV or more."}, "notes": ["The calculation keeps the crystal's symmetry, so it could miss a gap that needs orbitals or charges to order, or atoms to pair.", "The remaining notes are on the crystal's structure and ground state.", "Ho and Tm are calculated as trivalent, with their 4f electrons held in the core, so those moments and levels are left out. Their PAW files are pslibrary's, regenerated with an added f projector that was set by agreement with VASP.", "r²SCAN leaves the 4f electron of trivalent Ce at the Fermi level, which can make an insulator a metal. A partly filled 4f shell has several states in r²SCAN, and a calculation can end in one that is up to 0.1 eV per atom above the lowest.", "r²SCAN can give a metal moments that are too large, or that the real one lacks, and can choose the wrong order."], "caution": "Some of these results are doubtful; see the notes after them.", "values": {"band_gap_eV": 0.0, "sizes_of_the_largest_moments_within_atomic_spheres_μB": {"Ce": 0.73}}, "structure": {"cell": {"a": 5.985, "b": 3.457, "c": 5.983, "beta": 109.32}, "sites": [["Ce", "1a", 0, 0, 0], ["Ho", "1f", 0, 0.5, 0.5], ["Ho", "1g", 0.5, 0, 0.5], ["Tm", "1e", 0.5, 0.5, 0], ["N", "2m", 0.253, 0, 0.7514], ["N", "2n", 0.2554, 0.5, 0.2529]], "relaxed_in": "r²SCAN", "starting_structure": "a calculated one from the Alexandria database"}, "ground_state": {"method": "r²SCAN", "program": "our DFT code", "energy_above_hull_meV_per_atom": 29, "band_gap_eV": 0.0, "magnetic_order_without_the_4f_moments_of_Ho_and_Tm": "ferromagnetic", "kind_of_order_is_decided_in_this_method": false}, "notes_on_the_results": {"notes": ["Neither spin has a gap at the Fermi level in HSE06.", "HSE06's state is the lower of two that were found with the d or f orbitals filled differently, by 24 meV per atom.", "HSE06's run for the gap ends with other moments than the ground state's: the net moment per formula unit goes from 0.53 to 0.86 μB.", "The remaining notes are on the crystal's structure and ground state.", "The magnetic order is undecided, since the lowest states are too close to rank with confidence."]}, "run_times": {"this_property": ["Our DFT code, HSE06 single point with band energies, 2 runs (8 atoms, 128 k-points, bands at 5 k-points, spin-polarised): 5.3 to 14 min each on 16 vCPUs (Intel Xeon).", "Our DFT code, PBEsol+U single point, 2 runs (8 atoms, 30 k-points, spin-polarised): 14 to 23 s each on 4 vCPUs.", "Our DFT code, PBEsol+U search for the lowest filling of the orbitals (8 atoms, 30 k-points, spin-polarised, light settings): 31 s on 4 vCPUs (Intel Xeon).", "Together these used 5.3 vCPU-hours."]}}